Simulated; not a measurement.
{"formula": "TiNi2Al3", "space_group": "P4/mmm", "property": "optical response and colour of a metal", "method": {"name": "r²SCAN", "program": "dft", "known_error": "In our tests on 21 metals, its reflectance near 633 nm missed the measured one by 4 percentage points in the median, but by 19 to 28 in copper, TiN and AuAl₂, and in an earlier test by 38 in VN."}, "notes": ["The spectrum is that of independent particles, without local fields or spin–orbit coupling. The free electrons' damping isn't calculated, but taken as 0.1 eV. The transitions between bands are smeared by 0.1 eV, and their lifetimes, which would smooth peaks and dips, are left out.", "A reflectance is a flat surface's at normal incidence, and the colour is that of its mirror reflection in daylight. They and ε are means over polarisations. The film is free-standing and has that mean ε, and the sunlight is AM1.5G. The sphere is far smaller than the wavelength, and a value for a range is a mean over photon energy.", "These are the figures of the magnetic order that is given, and can change much with that order. The plasma energy and colour can be far off if the moments are false.", "The lowest plasmon is taken as the first energy at which ε₁ rises through zero with an ε₂ under 2, or under 5 if that zero is sharp. The strongest peak of energy loss can lie far higher. Over 8 eV ε₁ often grazes zero, so the plasmon can be many eV wide, and another zero could have counted. Its energy hasn't been tested against measurement."], "caution": "The crystal's structure or ground state is in some doubt; see the notes after the results.", "structure": {"cell": {"a": 2.853, "c": 9.694}, "sites": [["Ti", "1a", 0, 0, 0], ["Ni", "2g", 0, 0, 0.3525], ["Al", "1d", 0.5, 0.5, 0.5], ["Al", "2h", 0.5, 0.5, 0.2034]], "relaxed_in": "r²SCAN", "starting_structure": "a calculated one from the Alexandria database"}, "values": {"unscreened_plasma_energy_of_free_electrons_eV": 4.37, "least_unscreened_plasma_energy_over_polarisations_eV": 4.06, "polarisation_of_plasmon_and_onset": "across c", "lowest_plasmon_eV": 17.75, "interband_onset_eV": null, "reflectance_percent": {"450 nm": 45, "550 nm": 53, "633 nm": 56, "650 nm": 56}, "permittivity_at_633_nm": {"ε1": -2.7, "ε2": 19}, "interband_ε2": {"0.5 eV": 55, "0.75 eV": 38, "1 eV": 34, "1.25 eV": 26, "1.5 eV": 20, "2 eV": 19, "3 eV": 13, "5 eV": 9.0}, "plasmonic_quality_−ε1/ε2_at_633_nm": 0.14, "colour_CIELAB": {"L*": 78, "a*": 1, "b*": 8, "C*": 8}, "sunlight_absorbed_by_an_opaque_piece_percent": 42, "daylight_through_a_10_nm_film_percent": 28, "width_of_hyperbolic_range_eV": 0.0, "absorption_of_a_small_sphere_in_water_um2_per_um3": {"400 to 700 nm": 17, "700 to 1350 nm": 5.8}, "mean_interband_ε2_from_800_to_2500_nm": 33}, "ground_state": {"method": "r²SCAN", "program": "dft", "energy_above_hull_meV_per_atom": 17, "magnetic_order": "antiferromagnetic", "kind_of_order_is_decided_in_this_method": false}, "notes_on_the_results": {"notes": ["The free electrons' plasma energy is 4.37 eV (4.5 across c and 4.1 along c). The plasmon is given for light polarised across c, where the crystal conducts best. That polarisation's ε₁ first rises through zero at 1.51 eV, but with an ε₂ of 23 that is too damped to count as a plasmon. The lowest zero that is sharp, or has little loss, is the plasmon at 17.75 eV.", "Up to 8 eV, the mean ε₂ of the transitions between bands has a local peak of 11 at 5.5 eV. For light polarised across c, the ε₂ of the transitions between bands is already over 1 at 0.3 eV, the lowest energy that is looked at, so no onset is given. A clear window, in which it stays under 1 just above the plasmon, is looked for only where the plasmon lies under 5 eV.", "At 633 nm, depending on the polarisation, it reflects 57% across c and 54% along c, a contrast of 3 points.", "Between 0.5 and 5 eV, a small sphere of it in water absorbs with its most prominent peak at 4.16 eV, where its cross-section for each volume is 48 μm² per μm³ and ε is −0.88 + 5.7i for the polarisation that absorbs most. The sphere's plasmon needs ε₁ near −3.5 and a small ε₂.", "From 3.60 eV to 4.24 eV, ε₁ is negative for one polarisation and positive for another, and that is the widest of several such stretches. But to count as hyperbolic it has to be larger in size than ε₂ in both, and no such range is 0.05 eV wide. Within that stretch it comes nearest at 3.80 eV, where ε is 2.0 + 9.6i across c and −4.7 + 9.9i along c.", "The remaining notes are on the crystal's structure and ground state.", "The magnetic order is undecided, since the lowest states are too close to rank with confidence. Only some starts reach its moments, and DFT often gives such a metal moments that the real one lacks, so this one's may not be real."]}, "run_times": {"this_property": ["r²SCAN single point with independent-particle optics (12 atoms, 576 k-points, 140 bands, k·p interpolation between the k-points, spin-polarised): 62 s on 16 vCPUs (AMD EPYC)."]}}